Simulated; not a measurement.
{"material": "CuAl₂", "family": "alloyed compounds of solder joints and wire bonds", "design": {"compound": "CuAl2", "pad_additive": "none", "pad_percent": 10, "solder_additive": "none", "solder_percent": 10}, "formula": "CuAl2", "started_from": "a measured structure of the plain compound (Meetsma et al., Journal of Solid State Chemistry, 1989; Crystallography Open Database 9012196)", "space_group_of_that_start": "I4/mcm", "method": "r²SCAN, at 0 K, with the cell and atoms relaxed and without spin–orbit coupling", "check_against_measurements": {"summary": "For plain compounds the change of volume passed its check against diffraction, where differences between two missed by 1.6 percentage points (root mean square, 106 crystals), or 2.1 for those of Fe and Co (19). So did an additive's effect on it in alloys without Fe or Co, missing by 0.8 in 10 series. The heat was compared with calorimetry on 52 crystals, and on 11 additions, whose effects it missed by 3.7 kJ for each mole of atoms, against a bar of 2.5, and the energy above rivals is unchecked.", "properties": {"change of volume": {"bar": "missed, with an error in an additive's effect of 1.01 percentage points in alloys with Fe or Co, the only ones that missed, against a bar of 1 and 1.7 for predicting no change", "least_change_taken_as_resolved": "2.2 percentage points"}, "heat of reaction": {"bar": "missed, with an error in a change of 11 kJ for each mole of atoms, against a bar of 8 and 27 for predicting no change", "least_change_taken_as_resolved": "11.1 kJ/mol of atoms"}}}, "warnings": "The compound is in the lowest of the ordered structures that were tried, which isn't always the one that is known, and it may form only when hot or under pressure. Most measured compounds of Cu, Ni, Fe and Co give out more heat than is calculated, so a positive heat needn't mean that one doesn't form. The rivals are the elements and a list of binary compounds, calculated in the same way, with no solid solutions or ternary compounds. Phonons aren't tested.", "volume_change_on_forming_from_the_solid_elements_percent": -0.16, "heat_of_formation_kJ_per_mole_of_atoms": -15.41, "energy_above_its_rivals_kJ_per_mole_of_atoms": 0.11, "rivals_lowest_mixture_by_shares_of_the_atoms": {"Al": 0.167, "Cu2Al3": 0.833}, "largest_move_of_an_atom_on_relaxing_angstrom": 0.01, "largest_strain_of_the_cells_shape_percent": 0.3, "passes_the_test_of_stability": true, "test_of_stability": "On relaxing, no atom moves by over 0.6 Å and the cell's shape strains by at most 12%. The crystal also lies at most 5 kJ for each mole of atoms above its rivals, or, if the compound without additives already lies above its own rivals, at most 5 kJ more than that.", "volume_cubic_angstrom_per_atom": 14.399, "density_g_per_cm3": 4.517, "structure_before_relaxing": {"cell_angstrom": [[-3.0335, 3.0335, 2.4385], [3.0335, -3.0335, 2.4385], [3.0335, 3.0335, -2.4385]], "symbols": ["Cu", "Cu", "Al", "Al", "Al", "Al"], "fractional_positions": [[0.25, 0.25, 0.0], [0.75, 0.75, 0.0], [0.6581, 0.1581, 0.8162], [0.3419, 0.8419, 0.1838], [0.1581, 0.3419, 0.5], [0.8419, 0.6581, 0.5]]}, "structure_after_relaxing": {"cell_angstrom": [[-3.0003, 3.0003, 2.3994], [3.0003, -3.0003, 2.3994], [3.0003, 3.0003, -2.3994]], "symbols": ["Cu", "Cu", "Al", "Al", "Al", "Al"], "fractional_positions": [[0.25, 0.25, 0.0], [0.75, 0.75, 0.0], [0.65919, 0.15919, 0.81838], [0.34081, 0.84081, 0.18162], [0.15919, 0.34081, 0.5], [0.84081, 0.65919, 0.5]]}, "unused_percentage": "Where the design's additive is \"none\", nothing is added, and the percentage beside it has no effect.", "run_times": ["r²SCAN relaxation of the cell (6 atoms): 90 s on 4 vCPUs (Intel Xeon).", "r²SCAN relaxation of the cell (6 atoms): 55 s on 16 vCPUs (AMD EPYC).", "r²SCAN bands in the DFT code (6 atoms): 29 s on 16 vCPUs (Intel Xeon)."]}